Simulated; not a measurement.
{"formula": "HgGa4Sb4Te", "space_group": "R3m", "property": "point defect", "of": {"defect": "Te vacancy"}, "method": {"name": "DD-RSH-CAM supercell at one k-point, with the atoms held where r²SCAN+rVV10 left them after a search in PBEsol, and corrected for its size", "program": "VASP 6.6.1, with our DFT code for the band gap and the permittivities, and pydefect 0.10.1 for the correction", "known_error": "Seven anion vacancies' levels were 0.2 eV from measured ones on average."}, "notes": ["Those differ slightly, which adds to the error of any difference between the runs, and can by itself fail a check.", "Only the nearest neighbours are listed, so longer bonds may be left out.", "The remaining notes are on the crystal's structure and ground state.", "Without spin–orbit coupling, a narrow gap in r²SCAN+rVV10 of a compound of Sb, Te, Hg or Tl can be too wide as well as too narrow.", "With spin–orbit coupling a gap in r²SCAN+rVV10 is usually too narrow, so it needn't be nearer the real one than the gap without."], "caution": "Some of these results are doubtful; see the notes after them.", "values": {"host_band_gap_eV": 0.69, "stable_charges": [2, 0, -1, -2], "further_charges_may_be_stable": true, "transition_levels": [{"charges": "+2/0", "above_valence_band_eV": 0.04, "below_conduction_band_eV": 0.65}, {"charges": "0/-1", "above_valence_band_eV": 0.55, "below_conduction_band_eV": 0.14}, {"charges": "-1/-2", "above_valence_band_eV": 0.57, "below_conduction_band_eV": 0.12}]}, "structure": {"cell": {"a": 4.352, "c": 54.059}, "sites": [["Hg", "3a", 0, 0, 0], ["Ga", "3a", 0, 0, 0.196], ["Ga", "3a", 0, 0, 0.3993], ["Ga", "3a", 0, 0, 0.594], ["Ga", "3a", 0, 0, 0.7976], ["Sb", "3a", 0, 0, 0.0502], ["Sb", "3a", 0, 0, 0.245], ["Sb", "3a", 0, 0, 0.4483], ["Sb", "3a", 0, 0, 0.8466], ["Te", "3a", 0, 0, 0.6425]], "relaxed_in": "r²SCAN+rVV10", "starting_structure": "a calculated one, made by putting other elements into a structure from the Materials Project or the Crystallography Open Database and relaxing it with the learned potential PET-OMat"}, "ground_state": {"method": "r²SCAN+rVV10", "program": "our DFT code", "energy_above_hull_meV_per_atom": 15, "magnetic_order": "none"}, "notes_on_the_results": {"notes": ["Charges from +2 to −2 were calculated, in a supercell of 70 atoms whose images lie 11.5 Å apart. There, at one mean-value k-point, away from Γ, VASP relaxed 14 defect structures with PBEsol, and then, with r²SCAN+rVV10, the best at each charge that the defect held. A relaxation stops, often at its first step in the second functional, once it is predicted to gain under 4 meV more in the first or 8 meV in the second, and that gain is counted. One that runs out of steps may have up to 50 meV left. The size correction (after Kumagai and Oba) uses a static permittivity of 15.3 to 15.4 by axis, from our DFT code's perturbation theory with r²SCAN. That functional gives this crystal a direct gap of only 0.22 eV, so the permittivity is a rough one, from a coarse k-mesh that avoids the points of high symmetry.", "VASP then ran DD-RSH-CAM on four of the defect's structures and on the perfect cell, with the atoms held. Those are the states that were stable in r²SCAN or might become so, and the hybrid hasn't tested any other charge. The valence-band top is the perfect cell's highest level, moved by r²SCAN's step from its k-point to the true top, and the gap of 0.7 eV is DD-RSH-CAM's by our DFT code. Spin–orbit coupling is left out, and may narrow that gap by up to a few tenths of an eV. DD-RSH-CAM's share of exact exchange falls from 100% at short range to 6% at long range, which is the inverse of the crystal's electronic permittivity, and is half way between at 0.4 Å.", "As the Fermi level rises through the gap, the defect's charge goes from +2 to 0, then −1, then −2. (+2/0) lies 0.04 eV above the valence-band top and 0.65 eV below the conduction-band bottom. It takes more than one electron at once, and there the charge +1 lies at most 0.04 eV higher (which is what a free hole adds to the charge of 0), so the size of any negative U isn't known. (0/−1) lies 0.55 eV above the valence-band top and 0.14 eV below the conduction-band bottom. (−1/−2) lies 0.57 eV above the valence-band top and 0.12 eV below the conduction-band bottom.", "Counting from the valence-band top, the study from r²SCAN+rVV10's energies, in HSE06's gap of 0.6 eV, has (0/−1) at 0.20 eV; (−1/−2) at 0.33 eV. That puts (0/−1) 0.37 eV and (−1/−2) 0.25 eV below HSE06's conduction-band bottom.", "At a charge of +2, its nearest Ga (at first 2.62 Å away) moves about 0.5 Å outwards, and its 3 nearest Hg (at first 2.83 Å away) move about 0.35 Å outwards. At a charge of 0, one Hg atom nearby moves 1.1 Å towards the site, and then has 2 Hg at 2.78 to 3.19 Å, 2 Te at 2.94 to 3.11 Å and 1 Sb at 3.02 Å, while one other Hg atom moves 1.0 Å towards the site. At a charge of −1, with one unpaired electron, one Hg atom nearby moves 2.0 Å towards the site, and then has 1 Ga at 2.72 Å, 2 Hg at 2.92 to 2.97 Å and 2 Te at 3.21 to 3.24 Å. At a charge of −2, one Hg atom nearby moves 2.0 Å towards the site, and then has 1 Ga at 2.57 Å, 2 Hg at 2.98 to 3.02 Å and 2 Te at 3.09 to 3.12 Å.", "That near the valence-band top, and at so high a charge, (+2/0) may not lie in the gap at all, given the error of the correction for the cell's size. That near the conduction-band bottom, and at so high a charge, (−1/−2) may not lie in the gap at all, given the error of the correction for the cell's size.", "The charge −1 is stable by only 0.01 eV, which is within this method's error, so it may not be stable at all."]}, "run_times": {"this_property": ["Our DFT code, r²SCAN DFPT permittivity and Born charges with their ground state (10 atoms, 169 k-points, 1,352-point k-mesh for the density and further k-points of its own for the field's response): 4.0 min on 16 vCPUs (AMD EPYC).", "Our DFT code, RPA@r²SCAN dielectric matrix at one q-point with its ground state (10 atoms, 4 k-points, 1,233 empty bands, 150 eV screening cutoff): 29 s on 16 vCPUs (AMD EPYC).", "Our DFT code, DD-RSH-CAM single point (10 atoms, 64 k-points): 2.1 min on 16 vCPUs (Intel Xeon).", "Our DFT code, DD-RSH-CAM's screened stand-in single point with band energies, 2 runs (10 atoms, 64 k-points, bands at 3 k-points): 2.0 to 2.2 min each on 16 vCPUs (AMD EPYC).", "Our DFT code, r²SCAN single point, 2 runs (10 atoms): 8 s (49 k-points) and 14 s (169 k-points) on 4 vCPUs (AMD EPYC).", "Our DFT code, r²SCAN single point with band energies, 3 runs (10 atoms, 100 k-points): from 12 s (bands at 3 k-points) to 18 s (bands at 55 k-points) on 4 vCPUs (AMD EPYC), summing to 47 s.", "Our DFT code, HSE06 single point with band energies, 2 runs (10 atoms, 64 k-points, bands at 3 k-points): 2.3 to 2.4 min each on 16 vCPUs (AMD EPYC).", "Our DFT code, r²SCAN single point with band energies (10 atoms, 100 k-points, bands at 4 k-points): 12 s on 4 vCPUs (Intel Xeon 6975P-C).", "Our DFT code, r²SCAN DFPT permittivity and Born charges with their ground state (10 atoms, 25 k-points): 5.8 min on 4 vCPUs (AMD EPYC 9R45).", "Our DFT code, r²SCAN DFPT Γ-point phonons with their ground state (10 atoms, 25 k-points): 52 min on 4 vCPUs (Intel Xeon 6975P-C).", "pydefect, finite-size charge corrections, 18 runs: 2 to 3 s each on 4 vCPUs, summing to 47 s.", "Its runs, timed or not, include those on the perfect crystal, and the semilocal search for the defect's structures."]}}